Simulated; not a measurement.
{"formula": "Sr2ZnAl3", "space_group": "Pmm2", "property": "Bader charges", "method": {"name": "r²SCAN, with Bader's analysis of the density", "program": "our DFT code", "known_error": "In our tests on over 100 crystals, our DFT code's and VASP's mean charges of an element differed by 0.01 e in the median, and by about 0.3 e at most, in perchlorates, where our DFT code's match a calculation with all the electrons."}, "notes": ["Sites are numbered by element in the order of the structure's list, and are given only where an element's atoms differ by 0.05 e or more.", "A Bader charge is not an oxidation state: in a salt it's usually smaller, and in an alloy it also counts how the atoms share the space.", "Our own script averages the atoms' charges, and gives any maximum of the density on a bond between two like atoms of a non-metal or metalloid to those atoms.", "Electrons between the atoms, as in an electride, count as an atom's unless the density has a maximum there."], "caution": "The crystal's structure or ground state is in some doubt; see the notes after the results.", "values": {"mean_charges_e": {"Sr": 1.33, "Zn": -1.07, "Al": -0.53}, "charges_of_unlike_sites_e": {"Al1": -0.5, "Al2": -0.34, "Al3": -0.75}, "mean_basin_volumes_Å3": {"Sr": 20.4, "Zn": 29.7, "Al": 29.2}}, "structure": {"cell": {"a": 4.266, "b": 4.618, "c": 8.023}, "sites": [["Sr", "1a", 0, 0, 0], ["Sr", "1b", 0, 0.5, 0.4915], ["Zn", "1c", 0.5, 0, 0.3275], ["Al", "1c", 0.5, 0, 0.6577], ["Al", "1d", 0.5, 0.5, 0.1661], ["Al", "1d", 0.5, 0.5, 0.8296]], "relaxed_in": "r²SCAN", "starting_structure": "a calculated one from the Alexandria database"}, "ground_state": {"method": "r²SCAN", "program": "our DFT code", "energy_above_hull_meV_per_atom": 54, "magnetic_order": "none"}, "notes_on_the_results": {"notes": ["The remaining notes are on the crystal's structure and ground state.", "Another structure of this formula, one from Alexandria in space group Cm, lies 40 meV per atom below the crystal."]}, "run_times": {"this_property": ["Our DFT code, r²SCAN single point with Bader charges (6 atoms, 540 k-points): 35 s on 4 vCPUs (Intel Xeon)."]}}